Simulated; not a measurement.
{"formula": "CsCd4As3", "space_group": "P4/mmm", "property": "lattice thermal conductivity", "of": {"temperature_K": 300}, "method": {"name": "the phonons' Boltzmann equation with three-phonon, four-phonon and isotope scattering, and wave-like tunnelling between branches, on forces from r²SCAN+rVV10", "program": "The DFT code, phono3py 4.13 and FourPhonon 1.3, with our own scripts for the force constants", "known_error": "In our test of r²SCAN near 300 K on 7 crystals with such strongly damped phonons, it was typically a factor of 1.4 from the measured value, and mostly too low."}, "notes": ["The conductivity is a mean over directions, for the perfect lattice as it is at 0 K, whether or not that survives to this temperature.", "The force constants were fitted to the forces in 90 randomly displaced supercells, with Born charges found by perturbation theory with r²SCAN.", "The strongest bonds set the cubic forces' share, which says little of a loosely held atom.", "The carriers' medians are weighted by the heat that each mode carries, and that of the free path needn't be the product of the other two. These medians follow whichever modes still carry the heat, so more scattering can raise them.", "The carriers' speed along a direction is only its part that way, and the figures that name no direction are of the mean.", "Branches are counted from the lowest at each wavevector.", "The phonons' mesh has 1,125 wavevectors, and a listed mode's share of the heat is that of all its equivalent wavevectors together. The modes nearest Γ also stand for the longer waves that the mesh misses, so their shares, and those of the lowest frequencies, depend on the mesh. The four-phonon rates are sampled at random, so the lifetime and share of a mode that is scattered mostly that way can be far off.", "Tunnelling between branches is in the conductivity, and is left out of the shares of the heat and of the medians.", "An element's sites are numbered in the order in which the structure lists them.", "Wavevectors q are in the reciprocal axes of the conventional cell."], "caution": "Some of these results are doubtful; see the notes after them.", "values": {"conductivity_W_per_m_K": 1.1, "conductivity_by_axis_W_per_m_K": {"a": 1.4, "b": 1.4, "c": 0.54}, "isotopically_pure_conductivity_W_per_m_K": 1.1, "conductivity_in_100_nm_grains_W_per_m_K": 0.88, "conductivity_by_axis_within_one_100_nm_grain_W_per_m_K": {"a": 1.1, "b": 1.1, "c": 0.41}, "frequency_below_which_heat_is_carried_in_100_nm_grains_cm-1": {"50%": 37, "90%": 85}, "percent_of_heat_by_the_lowest_three_branches_in_100_nm_grains": 54, "lattice_thermal_diffusivity_mm2_per_s": 0.75, "isochoric_heat_capacity_MJ_per_m3_K": 1.48, "heat_carriers": {"median_free_path_nm": 13, "median_speed_km_per_s": 1.5, "median_lifetime_ps": 10, "percent_of_heat_capacity_that_carries_half_the_heat": 1.4}, "heat_carriers_along_the_best_direction": {"median_speed_km_per_s": 1.1, "median_lifetime_ps": 9.2, "percent_of_heat_capacity_that_carries_half_the_heat": 1.2}, "heat_carriers_along_the_worst_direction": {"median_speed_km_per_s": 1.0, "median_lifetime_ps": 18, "percent_of_heat_capacity_that_carries_half_the_heat": 0.24}, "frequency_below_which_heat_is_carried_cm-1": {"50%": 33, "90%": 76}, "percent_of_heat_by_frequency_cm-1": {"0 to 20": 27, "20 to 40": 36, "40 to 60": 21, "60 to 80": 9, "80 to 100": 2, "100 to 120": 2, "over 120": 4}, "percent_of_heat_by_branch": {"1": 13, "2": 23, "3": 27, "4": 6, "5": 4, "6": 3, "7 to 24": 24}, "modes_that_carry_the_most_heat": [{"branch": 3, "at": "q = (1/15, 0, 0)", "equivalent_wavevectors": 4, "frequency_cm-1": 17, "speed_km_per_s": 3.4, "lifetime_ps": 59, "percent_of_heat": 7.5}, {"branch": 2, "at": "q = (1/15, 0, 1/5)", "equivalent_wavevectors": 8, "frequency_cm-1": 13, "speed_km_per_s": 1.6, "lifetime_ps": 64, "percent_of_heat": 3.6}, {"branch": 3, "at": "q = (1/15, 0, 1/5)", "equivalent_wavevectors": 8, "frequency_cm-1": 22, "speed_km_per_s": 2.7, "lifetime_ps": 15, "percent_of_heat": 2.5}, {"branch": 3, "at": "q = (1/15, 1/15, 0)", "equivalent_wavevectors": 4, "frequency_cm-1": 23, "speed_km_per_s": 3.1, "lifetime_ps": 25, "percent_of_heat": 2.5}, {"branch": 2, "at": "q = (1/15, 1/15, 0)", "equivalent_wavevectors": 4, "frequency_cm-1": 14, "speed_km_per_s": 1.9, "lifetime_ps": 66, "percent_of_heat": 2.4}, {"branch": 2, "at": "q = (1/15, 0, 0)", "equivalent_wavevectors": 4, "frequency_cm-1": 8, "speed_km_per_s": 1.6, "lifetime_ps": 73, "percent_of_heat": 2.2}, {"branch": 3, "at": "q = (2/15, 1/15, 0)", "equivalent_wavevectors": 8, "frequency_cm-1": 35, "speed_km_per_s": 2.8, "lifetime_ps": 14, "percent_of_heat": 1.9}, {"branch": 3, "at": "q = (0, 0, 1/5)", "equivalent_wavevectors": 2, "frequency_cm-1": 16, "speed_km_per_s": 2.5, "lifetime_ps": 38, "percent_of_heat": 1.7}], "heat_capacity_weighted_anharmonic_linewidth_percent_of_frequency": 5.0, "cubic_forces_at_classical_thermal_displacements_percent_of_harmonic": 27, "four_phonon_percent_of_heat_carrying_phonons_scattering": 17, "tunnelling_percent_of_conductivity": 10}, "structure": {"cell": {"a": 4.498, "c": 10.788}, "sites": [["Cs", "1a", 0, 0, 0], ["Cd", "4i", 0, 0.5, 0.3365], ["As", "1b", 0, 0, 0.5], ["As", "2h", 0.5, 0.5, 0.1981]], "relaxed_in": "r²SCAN+rVV10", "starting_structure": "a measured one from the Crystallography Open Database"}, "ground_state": {"method": "r²SCAN+rVV10", "program": "dft", "energy_above_hull_meV_per_atom": 0, "magnetic_order": "none"}, "notes_on_the_results": {"notes": ["The conductivity would be 21% higher without four-phonon scattering, and 1% lower in the relaxation-time approximation.", "Our own correction for the longest sound waves, which phono3py's mesh samples poorly, gives 10% of the conductivity.", "The grains' walls are taken to scatter every phonon. The conductivity in grains includes 0.11 W/(m K) of tunnelling, which was calculated again with the walls' scattering added to the modes' widths. The values by axis within one grain include tunnelling.", "Tunnelling isn't calculated again for the mean values without four-phonon scattering and with one isotope of each element, but is held at 0.11 W/(m K).", "By the fitted force constants, the lowest optical mode at Γ is 41 cm⁻¹, moving the atoms mostly perpendicular to c, with 72% of its kinetic energy on Cd and 28% on As (28% on As2); and the lowest mode of the waves that double the cell, at Z, is 19 cm⁻¹, moving the atoms mostly perpendicular to c, with 69% of its kinetic energy on Cd and 31% on As (17% on As1 and 14% on As2). Under 40 cm⁻¹ the fit can be off by tens of cm⁻¹, and can hide a weak instability. A mode can be low because its atoms are heavy, so these shares needn't show which atom is held most loosely.", "At 300 K its phonons are strongly damped. Heat then also shifts their frequencies, which is left out, and can change the value by a third or more.", "A separate calculation of its harmonic spectrum, by frozen waves, found no imaginary mode at its own wavevectors.", "The remaining notes are on the crystal's structure and ground state.", "An estimate puts this formula's other structure higher. It rests on a stored DFT result in the DFT code's r²SCAN, shifted by a fit to the scale of the DFT code's r²SCAN+rVV10. Only the shift depends on a structure that a learned potential relaxed.", "At its size, the gap in r²SCAN+rVV10 is typically 20 to 40% too narrow, by our tests, and can be under half the real one."]}, "run_times": {"this_property": ["Drawing of randomly displaced supercells: 1 s on 4 vCPUs (Intel Xeon).", "r²SCAN+rVV10 single point, 94 runs: from 8 s (24 atoms, 12 k-points) to 31 s (40 atoms, 18 k-points) on 16 vCPUs (AMD EPYC), summing to 20 min.", "r²SCAN DFPT permittivity and Born charges with their ground state (8 atoms, 196 k-points, 768-point k-mesh for the density and further k-points of its own for the field's response): 40 s on 16 vCPUs (AMD EPYC).", "phono3py and FourPhonon, phonon Boltzmann transport with three-phonon scattering and randomly sampled four-phonon processes, after a fit of force constants to given forces (8 atoms, 1,125 three-phonon q-points): 2.0 min on 16 vCPUs (Intel Xeon).", "Together these used 6.2 vCPU-hours."]}}